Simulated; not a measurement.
{"formula": "CuNbS3", "space_group": "Pnma", "property": "large polarons", "method": {"name": "r²SCAN, by Fröhlich's model and Feynman's solution of it, from the band masses, the Born charges and the vibrations at Γ", "program": "dft", "known_error": "In our tests on six simple semiconductors and halides, the electrons' coupling lay within 20% of the value that follows from measurements in five (listed by Devreese, arXiv:cond-mat/0004497) and was half of it in CuCl (whose measured phonon we took from memory), and holes, edges of d or f bands and compounds of Pb, Bi or Po weren't tested."}, "notes": ["Masses are in electron masses, at the polar phonons' energy from each band edge, and α is the Fröhlich coupling. The model leaves out short-range forces, which can trap a carrier whatever its α.", "Here k is in the reciprocal vectors of the cell that is given.", "The remaining notes are on the crystal's structure and ground state.", "r²SCAN puts Cu's and Ag's filled d levels too high, so such a compound's gap is typically 0.6 to 1.1 eV too narrow, and can close."], "caution": "Some of these results are doubtful; see the notes after them.", "structure": {"cell": {"a": 9.542, "b": 3.512, "c": 11.926}, "sites": [["Cu", "4c", 0.2287, 0.25, 0.2132], ["Nb", "4c", 0.3944, 0.25, 0.8657], ["S", "4c", 0.277, 0.25, 0.3988], ["S", "4c", 0.4182, 0.25, 0.0986], ["S", "4c", 0.4157, 0.25, 0.6748]], "relaxed_in": "r²SCAN", "starting_structure": "a calculated one from the Open Quantum Materials Database"}, "values": {"electron_frohlich_coupling": null, "electron_polaron_binding_meV": null, "electron_polaron_mass_m_e": null, "hole_frohlich_coupling": 0.867, "hole_polaron_binding_meV": 25, "hole_polaron_mass_m_e": 1.2, "mean_longitudinal_polar_phonon_meV": 29}, "ground_state": {"method": "r²SCAN", "program": "dft", "energy_above_hull_meV_per_atom": 0, "magnetic_order": "none"}, "notes_on_the_results": {"notes": ["ε∞ is 12.42 and ε₀ is 26.8, and 1/ε∞ − 1/ε₀, as a mean over directions, is 0.0347. The longitudinal polar modes that screen most lie between 21 and 44 meV.", "Electrons, at the zone-boundary point k = (0, 0, 0.5): the conductivity mass is 1.5, and α uses ⟨√m⟩² = 1.5, over 2 bands. Summed over the polar modes, α is 0.92, and with a mean phonon of 29 meV the length √(ħ/2mω) is 9.3 Å. The polaron is bound by 26.7 meV, and its mass is 1.9. With the band's anisotropy, the coupling adds to the polaron's mass, to first order, as α = 1.17 would in a round band. By direction and band, the masses run from about 0.69 to 11 or more, so one mass stands for them only roughly. None of these numbers for the electrons counts as a value, since in r²SCAN another valley at a point near k = (0, 0.07, 0), or a flat stretch of the band, lies within 0.05 eV of their edge, and the model leaves that out.", "Holes, at a point near k = (0, 0.06, 0): the conductivity mass is 1.0, and α uses ⟨√m⟩² = 1.2. Summed over the polar modes, α is 0.87, and with a mean phonon of 29 meV the length √(ħ/2mω) is 10.2 Å. The polaron is bound by 25.5 meV, and its mass is 1.2. With the band's anisotropy, the coupling adds to the polaron's mass, to first order, as α = 1.09 would in a round band. By direction and band, the masses run from about 0.45 to 9.4 or more, so one mass stands for them only roughly.", "Each band within 0.12 eV of an edge is calculated out to 0.4 Å⁻¹ from it, and interpolated smoothly between the calculated directions. The conductivity mass is from the carriers' mean squared speed in those bands, by Boltzmann's weights. Their kT is set to two fifths of the phonons' energy, so that a parabolic band's current would be carried at that energy.", "For the coupling and the range of masses, a band is taken as a parabola in each direction, which understates α and the polaron's mass where it flattens further out. Where it doesn't reach the phonons' energy, the parabola is fitted where it comes nearest to that, and is rough. In the coupling, a split-off band counts by its Boltzmann factor at 300 K, or is left out if it's over 0.04 eV away and flat in some direction. A polaron's mass is the conductivity mass times the factor that Feynman's whole solution gives for the ellipsoid that best fits its band.", "With so narrow a calculated gap, ε∞ and a light band's mass can be far off, and the polarons' values with them."]}, "run_times": {"this_property": ["r²SCAN DFPT Γ-point phonons, permittivity and Born charges with their ground state (20 atoms, 96 k-points, 420-point k-mesh for the density and further k-points of its own for the field's response): 7.5 min on 16 vCPUs (Intel Xeon).", "r²SCAN single point with band energies, 2 runs (20 atoms, 56 k-points): 10 s (bands at 99 k-points) and 27 s (bands at 56 k-points) on 16 vCPUs.", "r²SCAN single point with band energies, 3 runs (20 atoms, 56 k-points): from 17 s (bands at 1 k-point) to 22 s (bands at 7 k-points) on 4 vCPUs (Intel Xeon), summing to 60 s.", "r²SCAN single point with band energies (20 atoms, 56 k-points, bands at 169 k-points): 2.5 min on 4 vCPUs (Intel Xeon).", "Together these used 2.4 vCPU-hours."]}}